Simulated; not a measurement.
{"formula": "CsPaCl14", "space_group": "P1", "property": "band gap", "method": {"name": "HSE06, without phonons or spin–orbit coupling, but for the values that name the coupling", "program": "dft", "known_error": "In our three tests on gaps that end in an empty f level, HSE06 without spin–orbit coupling lay 0 to 1.1 eV above the measured optical gap."}, "notes": ["The change that spin–orbit coupling makes to the gap is from HSE06 made self-consistent with it.", "Coordinates of k are in the reciprocal axes of the conventional cell.", "The remaining notes are on the crystal's structure and ground state.", "Few compounds of Pa have been made, so a missing competing phase is likelier than usual.", "DFT overbinds the Cl₃⁻ ion. In our test of the free ion, Cl⁻ and Cl₂ bind by 1.07 eV in CCSD(T), but by 1.50 in r²SCAN and 1.29 in HSE06. So a crystal that holds it can seem more stable than it is, by about that difference for each ion. In our tests on three salts of Br₃⁻ and I₃⁻, which are measured from the solid halogens, r²SCAN and HSE06 differed by under 0.1 eV, against 0.6 to 0.7 for those of F₃⁻."], "caution": "The crystal's structure or ground state is in some doubt; see the notes after the results.", "structure": {"cell": {"a": 6.124, "b": 6.974, "c": 11.246, "alpha": 89.11, "beta": 94.71, "gamma": 86.38}, "sites": [["Cs", "1a", 0, 0, 0], ["Pa", "1a", 0.5919, 0.4499, 0.7343], ["Cl", "1a", 0.3818, 0.4209, 0.5349], ["Cl", "1a", -0.0814, 0.2445, 0.6771], ["Cl", "1a", 0.3552, 0.4046, 0.0765], ["Cl", "1a", 0.127, 0.3948, 0.2029], ["Cl", "1a", 0.1995, 1.057, 0.4222], ["Cl", "1a", 0.2815, 0.6717, 0.7978], ["Cl", "1a", 0.7828, 0.7532, 0.644], ["Cl", "1a", 0.5248, -0.0545, 0.1551], ["Cl", "1a", 0.4774, -0.0974, 0.5281], ["Cl", "1a", 0.6689, 0.6762, 0.2543], ["Cl", "1a", 0.4586, 0.1467, 0.825], ["Cl", "1a", 0.8019, 0.5147, -0.0661], ["Cl", "1a", 0.8177, 0.3988, 0.352], ["Cl", "1a", 0.9722, 0.8648, 0.3473]], "relaxed_in": "r²SCAN+rVV10", "starting_structure": "a calculated one from the Alexandria database"}, "values": {"band_gap_eV": 2.64, "gap_type": "direct", "valence_top_at": "zone-boundary point k = (0.5, 0, −0.5)", "conduction_bottom_at": "zone-boundary point k = (0.5, 0, −0.5)", "least_direct_gap_eV": 2.64, "band_gap_with_spin_orbit_eV": 2.64, "least_direct_gap_with_spin_orbit_eV": 2.64}, "ground_state": {"method": "r²SCAN+rVV10", "program": "dft", "energy_above_hull_meV_per_atom": 89, "band_gap_eV": 1.79, "band_gap_with_spin_orbit_eV": 1.76, "magnetic_order": "none"}, "notes_on_the_results": {"notes": ["The valence bands are as high at the zone-boundary point k = (0.5, 0, 0), to within 0.01 eV.", "The remaining notes are on the crystal's structure and ground state.", "The crystal's relaxation moved far from the starting structure.", "The crystal's strongest bonds, judged by their lengths, formed layers before its relaxation, and now form a three-dimensional network."]}, "run_times": {"this_property": ["HSE06 single point with band energies (16 atoms, 24 k-points, bands at 4 k-points): 2.9 min on 32 vCPUs (Intel Xeon).", "HSE06 single point with band energies (16 atoms, 12 k-points, bands at 4 k-points): 3.3 min on 16 vCPUs (Intel Xeon).", "HSE06+SOC single point with band energies (16 atoms, 12 k-points, bands at 4 k-points): 20 min on 32 vCPUs (Intel Xeon).", "Together these used 13 vCPU-hours."]}}